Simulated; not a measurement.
{"formula": "Rb3Sc3TiS8", "space_group": "R-3m", "property": "refractive index and optical absorption", "method": {"name": "r²SCAN+rVV10 by independent particles, moved to HSE06's gap, without excitons, local fields, phonons or spin–orbit coupling", "program": "dft", "known_error": "In our tests on 54 crystals with direct gaps over 1.2 eV, it missed the refractive index measured below the gap by 3% on average, while Abbe numbers were about a quarter too high, and absorption near the edge was often only half the measured."}, "notes": ["The onsets share the error of HSE06's gap. In our tests on 150 semiconductors to which it gave 1 to 4 eV, HSE06 missed the measured gap by 0.3 eV on average, and was up to about 1 eV too narrow in ionic ones.", "The remaining notes are on the crystal's structure and ground state.", "The gap in r²SCAN+rVV10 is typically 20 to 30% too narrow, by our tests."], "caution": "Some of these results are doubtful; see the notes after them.", "values": {"refractive_index_at_long_wavelengths": 2.4, "electronic_permittivity": 5.74, "refractive_index_at_589_nm": 2.85, "refractive_index_at_589_nm_by_polarisation": {"across c": 3.05, "along c": 2.41}, "birefringence_at_long_wavelengths": 0.238, "birefringence_at_589_nm": 0.637, "abbe_number": null, "onset_of_direct_absorption_at_1_per_μm_eV": 2.07, "onset_above_band_gap_eV": 0.1, "onset_of_direct_absorption_at_10_per_μm_eV": 2.74, "direct_absorption_at_589_nm_per_μm": 2.4, "efficiency_of_an_ideal_solar_cell_0.5_μm_thick_by_direct_absorption_percent": 20.5}, "structure": {"cell": {"a": 7.441, "c": 23.119}, "sites": [["Rb", "9d", 0.5, 0, 0.5], ["Sc", "9e", 0.5, 0, 0], ["Ti", "3a", 0, 0, 0], ["S", "6c", 0, 0, 0.2721], ["S", "18h", 0.1599, 0.8401, 0.0596]], "relaxed_in": "r²SCAN+rVV10", "starting_structure": "a calculated one from the Alexandria database"}, "ground_state": {"method": "r²SCAN+rVV10", "program": "dft", "energy_above_hull_meV_per_atom": 19, "magnetic_order": "none"}, "notes_on_the_results": {"notes": ["Every transition is moved up by 0.72 eV, which makes the least direct gap 1.96 eV, as in HSE06. That is also its band gap.", "The transition across r²SCAN+rVV10's least direct gap, at Γ, is weak: its Kane energy 2|p|²/m is 0.05 eV, as a mean over polarisations (0.07 across c and 0.00 along c). That is summed over the 2 transitions within about 0.03 eV of the lowest. The first transition at that point whose mean Kane energy is 1 eV or more lies 1.16 eV higher.", "Some polarisation reaches 1 per μm at 2.06 eV, and at 2.52 eV all of them do, a spread of 0.46 eV. By axis, it is first reached at 2.06 eV across c and 2.52 eV along c.", "Up to 9 eV, the mean ε₂, smoothed by 0.1 eV, has peaks of 4.8 at 3.3 eV, 5.4 at 4.2 eV, 5.3 at 5.0 eV and 7.2 at 5.9 eV.", "Light of 589 nm lies above the direct gap, so the index there is the real part of a complex one, which we haven't tested and which can change fast with the wavelength. The mean index rises by 0.1340 from 656 to 486 nm, for an Abbe number of 13.8, which doesn't count, since the crystal absorbs at or near those wavelengths.", "Sunlight (AM1.5G) offers 15.4 mA/cm² above the band gap of 1.96 eV, of which a film 500 nm thick on a mirror, with no reflection at its front, absorbs 13.4. With only the radiative loss of a perfect absorber with that gap, a film's efficiency would be 20.5%."]}, "run_times": {"this_property": ["HSE06 single point with band energies (15 atoms, 50 k-points, bands at 2 k-points): 14 s on 16 vCPUs (AMD EPYC).", "r²SCAN+rVV10 single point with independent-particle optics (15 atoms, 4×4×4 k-mesh, 148 bands, k·p interpolation between the k-points): 1.8 min on 4 vCPUs (Intel Xeon).", "r²SCAN+rVV10 single point with independent-particle optics (15 atoms, 4×4×4 k-mesh, 1 k-point for the optics, 43 empty bands): 52 s on 4 vCPUs (Intel Xeon).", "Together these used 15 vCPU-minutes."]}}